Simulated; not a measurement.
{"formula": "Ga4SbAs3", "space_group": "P-43m", "property": "point defect", "of": {"defect": "O on Sb's site"}, "method": {"name": "r²SCAN+rVV10 supercell at one k-point, searched from several starting structures in PBEsol, corrected for its size, and set against HSE06's band edges, with the energies of the states that are stable or nearly so from a larger supercell of 96 atoms", "program": "VASP 6.6.1, with our DFT code for the band edges and the permittivity, and pydefect 0.10.1 for the correction", "known_error": "Twenty donors' levels were 0.15 eV from measured ones on average, but the seven deeper than 0.1 eV were 0.4 off and the worst 1.4; formation energies were 0.5 eV off for Schottky and Frenkel pairs, nearly all in halides, and a like calculation of neutral oxygen vacancies was 0.8 eV off; those tests had no larger supercell."}, "notes": ["Charges from +1 to −3 were calculated, in a supercell of 48 atoms whose images lie 10.0 Å apart. There, at one mean-value k-point, away from Γ, VASP relaxed 16 defect structures with PBEsol, and then, with r²SCAN+rVV10, the best at each charge that the defect held. A relaxation stops, often at its first step in the second functional, once it is predicted to gain under 4 meV more in the first or 8 meV in the second, and that gain is counted. One that runs out of steps may have up to 50 meV left. The size correction (after Kumagai and Oba) uses a static permittivity of 13.4, from our DFT code's perturbation theory with r²SCAN. That functional gives this crystal a direct gap of only 0.49 eV, so the permittivity is a rough one, from a coarse k-mesh that avoids the points of high symmetry.", "O₂ is taken as no richer than at 1000 K and 1 bar, and all else is at 0 K.", "Only the nearest neighbours are listed, so longer bonds may be left out.", "The remaining notes are on the crystal's structure and ground state.", "With spin–orbit coupling a gap in r²SCAN+rVV10 is usually too narrow, so it needn't be nearer the real one than the gap without."], "caution": "Some of these results are doubtful; see the notes after them.", "structure": {"cell": {"a": 5.764}, "sites": [["Ga", "4e", 0.2584, 0.2584, 0.2584], ["Sb", "1a", 0, 0, 0], ["As", "3c", 0, 0.5, 0.5]], "relaxed_in": "r²SCAN+rVV10", "starting_structure": "an ordered model of a disordered alloy, made by putting other elements into a structure from the Materials Project or the Crystallography Open Database and relaxing it with the learned potential PET-OMat"}, "values": {"host_band_gap_eV": 0.83, "stable_charges": [1, -1], "transition_levels": [{"charges": "+1/-1", "above_valence_band_eV": 0.57, "below_conduction_band_eV": 0.26}], "formation_energy_with_fermi_level_at_valence_band_top_eV": {"+1": 1.73, "0": 2.4, "-1": 2.87}, "formation_energy_with_fermi_level_in_mid_gap_eV": 2.15, "growth_for_these_energies": {"favours_the_defect": "most", "chemical_potentials_from_elements_at_0_K_eV": {"O": -3.59, "Sb": -0.41}, "in_equilibrium_with": ["the phases into which the crystal would decompose, in its place", "solid GaAs from the Materials Project", "solid GaO from our own calculations"]}, "capture_of_a_carrier": {"charge_before": -1, "captures": "hole", "zero_phonon_line_eV": 0.46, "relaxation_energy_eV": 0.59, "mean_phonon_energy_meV": 16, "huang_rhys_factor": 37.6, "classical_barrier_to_nonradiative_capture_eV": 0.01, "emission_peak_if_radiative_eV": null, "emission_width_at_300_K_eV": null}}, "ground_state": {"method": "r²SCAN+rVV10", "program": "our DFT code", "energy_above_hull_meV_per_atom": 29, "magnetic_order": "none"}, "notes_on_the_results": {"notes": ["Aligned by the mean electrostatic potential, HSE06's valence-band top lies 0.15 eV below r²SCAN+rVV10's, and its conduction-band bottom 0.24 eV above r²SCAN+rVV10's, whose gap is 0.45 eV with the supercell's settings. These values leave out spin–orbit coupling, which narrows the ground state's gap by 0.14 eV. Unless it is said below, a deep level stays put while those edges move, so its depth changes by that edge's shift.", "With r²SCAN+rVV10, VASP also relaxed the states that are stable or nearly so in a larger supercell, of 96 atoms whose images lie 14.1 Å apart, and corrected them likewise. That changed their energies by +0.02 eV at +1, −0.14 eV at 0 and −0.09 eV at −1. The results include those changes, while the structures, the relaxation that follows a capture and any other state's energy are the first cell's. Counting from the valence-band top, the first cell alone gave (+1/−1) at 0.62 eV.", "The level (+1/−1) takes more than one electron at once (negative U), and there the charge 0 lies 0.10 eV higher.", "At a charge of +1, it has 4 Ga at 2.17 Å, where Sb had 4 Ga at 2.58 Å. At a charge of −1, it has 3 Ga at 1.95 to 2.04 Å, where Sb had 4 Ga at 2.58 Å (of which 1 Ga is now 3.13 Å away), and lies 0.8 Å off the site, and one Ga atom has moved 1.2 Å towards the defect's site.", "These energies put the crystal 29 meV per atom above its competing phases of other formulas, which is within the functional's error, so it is taken as level with them, which narrows the chemical potentials' range or fixes them.", "At a charge of −1 the defect can capture a hole from the valence-band top, which frees 0.46 eV. The atoms then move, by 10.7 amu^½ Å in mass-weighted distance, and give 0.59 eV to phonons, which is more than that, so it gives off no light. By the forces that set off that motion, the phonons' mean energy is 16 meV, and so the Huang–Rhys factor is 38. The two states' parabolas cross 0.01 eV up, which is the classical barrier to capture without light. Any error in HSE06's gap passes into these energies. This capture is at the level (0/−1), 0.46 eV above the valence-band top and 0.36 eV below the conduction-band bottom. That isn't among the levels above, since the state at a charge of 0 misses being stable by 0.10 eV where it comes nearest. In that state, with one unpaired electron and 47% of the atoms' spin on four Ga and one O, it has 4 Ga at 2.14 Å, where Sb had 4 Ga at 2.58 Å. Stiff modes rule the phonons' mean energy, so the Huang–Rhys factor is a lower bound. In our tests in GaN, this method's emission peaks were 0.15 to 0.9 eV too low.", "These numbers aren't settled, and are only for information. With the Fermi level at the valence-band top, the formation energy came out at 6.94 eV at a charge of −3.", "With the Fermi level at the valence-band top, the formation energy is 4.83 eV at a charge of −2. By these runs that charge is never stable, and in a larger cell the defect may not keep it.", "The remaining notes are on the crystal's structure and ground state.", "In r²SCAN+rVV10, a gap as narrow as this crystal's is often half the real one, or less."]}, "run_times": {"this_property": ["Our DFT code, r²SCAN single point, 2 runs (8 atoms): 6 s (54 k-points) and 8 s (256 k-points) on 4 vCPUs (AMD EPYC).", "Our DFT code, r²SCAN single point with band energies, 3 runs (8 atoms): from 4 s (5×5×5 k-mesh, bands at 4 k-points) to 14 s (128 k-points, bands at 48 k-points) on 4 vCPUs (AMD EPYC), summing to 25 s.", "Our DFT code, HSE06 single point with band energies (8 atoms, 5×5×5 k-mesh, bands at 1 k-point): 26 s on 16 vCPUs (AMD EPYC).", "Our DFT code, r²SCAN DFPT permittivity and Born charges with their ground state (8 atoms, 54 k-points): 3.7 min on 4 vCPUs (Intel Xeon Platinum 8259CL).", "Our DFT code, r²SCAN DFPT Γ-point phonons with their ground state (8 atoms, 54 k-points): 6.3 min on 4 vCPUs (AMD EPYC 9R45).", "pydefect, finite-size charge corrections, 20 runs: 1 to 3 s each on 4 vCPUs (AMD EPYC), summing to 48 s.", "Its runs, timed or not, include those on the perfect crystal, and any on an element, but not those behind its hull of competing phases."]}}